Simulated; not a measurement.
{"formula": "Ca8Mg2Au", "space_group": "C2/m", "property": "optical response and colour of a metal", "method": {"name": "r²SCAN", "program": "dft", "known_error": "In our tests on 21 metals, its reflectance near 633 nm missed the measured one by 4 percentage points in the median, but by 19 to 28 in copper, TiN and AuAl₂, and in an earlier test by 38 in VN."}, "notes": ["The spectrum is that of independent particles, without local fields or spin–orbit coupling. The free electrons' damping isn't calculated, but taken as 0.1 eV. The transitions between bands are smeared by 0.1 eV, and their lifetimes, which would smooth peaks and dips, are left out.", "A reflectance is a flat surface's at normal incidence, and the colour is that of its mirror reflection in daylight. They and ε are means over polarisations. The film is free-standing and has that mean ε, and the sunlight is AM1.5G. The sphere is far smaller than the wavelength, and a value for a range is a mean over photon energy.", "The lowest plasmon is taken as the first energy at which ε₁ rises through zero with an ε₂ under 2, or under 5 if that zero is sharp. The strongest peak of energy loss can lie far higher. Over 8 eV ε₁ often grazes zero, so the plasmon can be many eV wide, and another zero could have counted. Its energy hasn't been tested against measurement."], "structure": {"cell": {"a": 19.369, "b": 5.733, "c": 7.315, "beta": 109.35}, "sites": [["Ca", "4i", 0.0929, 0, 0.4212], ["Ca", "4i", 0.145, 0, 0.9555], ["Ca", "4i", 0.2936, 0, 0.7135], ["Ca", "4i", 0.4836, 0, 0.2158], ["Mg", "4i", 0.3191, 0, 0.2801], ["Au", "2a", 0, 0, 0]], "relaxed_in": "r²SCAN", "starting_structure": "a calculated one from the Alexandria database"}, "values": {"unscreened_plasma_energy_of_free_electrons_eV": 3.08, "least_unscreened_plasma_energy_over_polarisations_eV": 3.01, "polarisation_of_plasmon_and_onset": "none, as they are those of the mean ε", "lowest_plasmon_eV": 9.43, "interband_onset_eV": null, "reflectance_percent": {"450 nm": 55, "550 nm": 67, "633 nm": 70, "650 nm": 70}, "permittivity_at_633_nm": {"ε1": -8.0, "ε2": 5.9}, "interband_ε2": {"0.5 eV": 80, "0.75 eV": 36, "1 eV": 22, "1.25 eV": 14, "1.5 eV": 8.7, "2 eV": 5.6, "3 eV": 3.1, "5 eV": 2.8}, "plasmonic_quality_−ε1/ε2_at_633_nm": 1.4, "colour_CIELAB": {"L*": 85, "a*": -1, "b*": 10, "C*": 10}, "sunlight_absorbed_by_an_opaque_piece_percent": 28, "daylight_through_a_10_nm_film_percent": 57, "width_of_hyperbolic_range_eV": 0.0, "absorption_of_a_small_sphere_in_water_um2_per_um3": {"400 to 700 nm": 59, "700 to 1350 nm": 5.7}, "mean_interband_ε2_from_800_to_2500_nm": 27}, "ground_state": {"method": "r²SCAN", "program": "dft", "energy_above_hull_meV_per_atom": 52, "magnetic_order": "none"}, "notes_on_the_results": {"notes": ["The free electrons' plasma energy is 3.08 eV (3.2 at 9° from a, 3.1 nearly perpendicular to the ab plane and 3.0 along b). The mean ε₁ first rises through zero at 4.57 eV, but with an ε₂ of 2.4 that is too damped to count as a plasmon. With such a loss a zero counts only if its width is under a fifth of its energy, and this one's width is more than that energy. The lowest zero that is sharp, or has little loss, is the plasmon at 9.43 eV.", "Up to 8 eV, the mean ε₂ of the transitions between bands has a local peak of 3.6 at 5.5 eV. It is already over 1 at 0.3 eV, the lowest energy that is looked at, so no onset is given. A clear window, in which it stays under 1 just above the plasmon, is looked for only where the plasmon lies under 5 eV.", "At 633 nm, by axis, ε is −9.1 + 5.2i nearly perpendicular to the bc plane, −7.5 + 5.2i along b and −7.3 + 7.2i at 4° from c. Depending on the polarisation, the reflectance runs from 65 to 75%, a contrast of 10 points.", "Between 0.5 and 5 eV, a small sphere of it in water absorbs with its most prominent peak at 3.12 eV, where its cross-section for each volume is 99 μm² per μm³ and ε is −2.5 + 2.7i for the polarisation that absorbs most. The sphere's plasmon needs ε₁ near −3.5 and a small ε₂.", "From 4.31 eV to 4.67 eV, ε₁ is negative for one polarisation and positive for another, and that is the widest of several such stretches. But to count as hyperbolic it has to be larger in size than ε₂ in both, and no such range is 0.05 eV wide. Within that stretch it comes nearest at 4.60 eV, where ε is −0.22 + 2.2i nearly perpendicular to the ab plane and 0.24 + 2.6i along b."]}, "run_times": {"this_property": ["r²SCAN single point with independent-particle optics (11 atoms, 200 k-points, 100-point k-mesh for the optics, 203 bands, k·p interpolation between the k-points): 51 s on 16 vCPUs (AMD EPYC)."]}}